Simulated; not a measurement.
{"molecule": "SnCl3(SMe)", "what": "The cross section and rate for the ionisation of trichloro(methanethiolato)tin by electrons, with its polarisability, in the gas", "formula": "CH3Cl3SSn", "ligands": {"SMe": "methanethiolato"}, "about": "Each species is calculated as one molecule in vacuum, in its lowest form found. Molecules are chosen to fill series, and some have never been made.", "series": ["The ions of MCl3(SMe), in the gas", "The ions of Sn(SMe)X3, in the gas", "The ions of SnCl3X, in the gas", "The ions of SnCl₄₋ₙ(SMe)ₙ, in the gas"], "method": {"structure": "The lowest form found of the neutral, a singlet, from starts that the learned potential OrbMol-v2 proposed. It was relaxed in ωB97X-D3(BJ), in PySCF.", "cross_section": "The binary-encounter-Bethe (BEB) model of Kim and Rudd (Phys. Rev. A 50, 3954), a formula with no fitted constant, on the binding and kinetic energies of Hartree–Fock orbitals from PySCF 2.15.1. Those are in def2-TZVP. The level with the largest share (95%) of the orbital that ωB97X-D3(BJ)'s ion lacks is moved to ωB97M-V's vertical ionisation energy, as is any that lies above that, and the others keep Hartree–Fock's energies, which are often too deep. The rates depend strongly on those levels, so they're rougher than the peak. It's the total over all the ions that a collision gives, but leaves out excitation followed by autoionisation. Orbitals of like energies are listed together. Atoms beyond Ne have that basis uncontracted, and SBKJC core potentials, after Huo and Kim (Chem. Phys. Lett. 319, 576). Ionisation from those cores is left out.", "on_G₀W₀'s_levels": "The same sum, on ωB97X-D3(BJ)'s orbitals in that basis, with their binding energies from PySCF's G₀W₀ (density-fitted, by analytic continuation), and with no level moved. Each estimates a band of the photoelectron spectrum, without spin–orbit coupling, though beyond about 20 eV a real band often breaks up into satellites. Levels that DFT puts deeper than 40 eV only keep DFT's energies, and are marked so. A level's make-up is Löwdin's, in the free atoms' orbitals.", "dipole_and_polarisability": "ωB97M-V without its VV10 term, in PySCF, with all electrons in x2c-TZVPPall and diffuse functions. The polarisability is the electronic part alone, from the dipole in small static fields."}, "checks_against_measurements": ["On 13 measured peak cross sections of main-group molecules (etchants, CO2 and halides of Si, Ga, Ge and Sn), BEB on Hartree–Fock's levels is off by a mean of 1.54 Å² (20.6%), and it misses the limits that were set beforehand (20% in values, 50% in their differences, and 85% of those with the right sign). Its mean signed error is -9.8%, and its largest is 3.71 Å². Its differences between related molecules are 38% off, and 10 of the 11 that are clearly not zero have the right sign. On those 13, BEB on G₀W₀'s levels is off by 22.7%, and misses the limits too. On 7 more (alcohols, oxides of nitrogen and C2H2), which are too few to judge, the two are off by 12.5% and 20.6%, or 16.1% and 19.5% with a rough value for SiMe4.", "The rates, and the cross sections away from the peak, aren't checked.", "On 240 measured photoelectron bands up to 20 eV, of 50 small closed-shell molecules with no metal (matched in order), G₀W₀ is off by a mean of 0.24 eV (1.6%) and at most 1.0 eV, which passes the limit of 3% that was set beforehand. On 58 measured first bands of closed shells, many with heavy atoms, G₀W₀ is off by a mean of 0.15 eV (1.3%) and at most 0.5 eV, which passes the limit of 3% that was set beforehand. Radicals' aren't checked.", "On 16 measured polarisabilities (of hydrides, halides, three metallocenes and OsO4), ωB97M-V is off by a mean of 0.31 Å³ (3.6%), which passes the limit of 6% that was set beforehand, as do its trends. It had no case like this one, so this counts as unchecked."], "vertical_ionisation_energy_eV": {"ωB97M-V": 9.85, "PBE0-D3(BJ)": 9.73, "r²SCAN-D4": 9.65, "B2GP-PLYP-D3(BJ)": 9.82, "CCSD(T)": 9.92}, "Hartree–Fock_orbitals_[binding_eV,kinetic_eV,electrons]": [[10.7, 20.2, 2, "moved to the ionisation energy"], [11.9, 21.6, 2], [12.9, 23.8, 6], [13.3, 22.7, 4], [13.6, 22.3, 2], [14.3, 22.6, 2], [14.8, 20.7, 4], [16.9, 24.5, 4], [18.4, 16.7, 2], [24.0, 22.9, 2], [28.9, 23.0, 2], [29.6, 14.6, 4], [30.4, 13.0, 2], [307.1, 436.0, 2]], "BEB_cross_section_Å²": {"10 eV": 0.0254, "12 eV": 0.395, "15 eV": 2.19, "20 eV": 6.68, "30 eV": 12.7, "50 eV": 17.4, "70 eV": 18.2, "100 eV": 17.4, "200 eV": 13.3, "500 eV": 7.59, "1000 eV": 4.54}, "its_peak": {"eV": 69, "Å²": 18.2}, "BEB_rate_coefficient_for_Maxwellian_electrons_m³_per_s": {"kT = 2 eV": {"value": 3.4e-16, "with_the_methods'_highest_and_lowest_ionisation_energies": [3.3e-16, 3.6e-16]}, "kT = 3 eV": {"value": 3.2e-15, "with_the_methods'_highest_and_lowest_ionisation_energies": [3.1e-15, 3.3e-15]}, "kT = 5 eV": {"value": 2.3e-14, "with_the_methods'_highest_and_lowest_ionisation_energies": [2.3e-14, 2.3e-14]}, "kT = 10 eV": {"value": 1.3e-13, "with_the_methods'_highest_and_lowest_ionisation_energies": [1.2e-13, 1.3e-13]}}, "on_G₀W₀'s_levels": {"G₀W₀_levels_[binding_eV,kinetic_eV,electrons,make-up]": [[10.1, 20.7, 2, "86% S 3p"], [11.4, 22.4, 2, "47% S 3p, 40% Cl 3p"], [12.1, 24.0, 6, "99% Cl 3p"], [12.4, 22.7, 4, "98% Cl 3p"], [12.8, 22.1, 2, "54% Cl 3p, 22% S 3p"], [13.5, 23.4, 2, "49% Cl 3p"], [13.8, 20.6, 2, "79% Cl 3p"], [14.1, 21.3, 2, "48% Cl 3p"], [15.8, 24.5, 4, "52% C 2p, 28% H 1s"], [17.1, 16.5, 2, "37% Cl 3p, 26% Sn 5s"], [21.2, 24.4, 2, "33% S 3s, 21% C 2s"], [24.9, 22.3, 2, "33% S 3s, 30% C 2s"], [25.0, 14.8, 4, "88% Cl 3s"], [25.8, 12.8, 2, "75% Cl 3s"], [281.0, 435.5, 2, "99% C 1s", "DFT's"]], "BEB_cross_section_Å²": {"12 eV": 0.387, "15 eV": 3.0, "20 eV": 8.06, "30 eV": 14.8, "50 eV": 19.7, "70 eV": 20.3, "100 eV": 19.2, "200 eV": 14.6, "500 eV": 8.25, "1000 eV": 4.92}, "its_peak": {"eV": 66, "Å²": 20.3}, "BEB_rate_coefficient_for_Maxwellian_electrons_m³_per_s": {"kT = 2 eV": 4.2e-16, "kT = 3 eV": 3.9e-15, "kT = 5 eV": 2.8e-14, "kT = 10 eV": 1.5e-13}, "agreement": "Its first level, at 10.12 eV, is 3% above ωB97M-V's vertical ionisation energy. Its peak is 12% above that on Hartree–Fock's levels, and its rate at kT = 3 eV is 24% above theirs."}, "in_ωB97M-V": {"dipole_moment_D": 2.58, "mean_polarisability_Å³": 16.9}, "atoms_in_ωB97X-D3(BJ)_Å": "Sn 0.000 0.000 0.000; Cl -0.935 -0.505 -2.021; Cl 2.281 0.073 -0.239; Cl -0.610 2.132 0.591; C 0.274 -0.752 3.015; S -0.629 -1.535 1.639; H 1.347 -0.744 2.826; H 0.072 -1.364 3.893; H -0.089 0.259 3.196", "run_times": ["ωB97X-D3(BJ) relaxations of a neutral species, with its vibrations, and its single points in four functionals and with spin–orbit coupling, and its ions at that structure, its Hartree–Fock orbitals and its dipole in small fields, in PySCF (9 atoms): 781 s on 8 vCPUs (AMD EPYC).", "ωB97X-D3(BJ) single points of a neutral and its cation, with the neutral's Hartree–Fock orbitals and G0W0 levels, in PySCF (9 atoms): 130 s on 8 vCPUs (AMD EPYC)."]}